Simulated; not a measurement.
{"formula": "Ce2Ir3Be", "space_group": "R-3m", "property": "plasma frequency and Fermi velocity", "method": {"name": "r²SCAN", "program": "The DFT code and BoltzTraP2 26.3.1", "known_error": "In our tests on 28 metals, its plasma frequencies missed the measured ones by 13% in the median and were mostly too high, most of all in the magnets Fe and FeSn, at 1.7 and 2.6 times the measured."}, "notes": ["BoltzTraP2 interpolated the bands from 231 irreducible k-points. The sums over the Fermi surface are at 300 K, without spin–orbit coupling. The plasma frequency is Drude's, unscreened. All electrons are taken to have one mean free path λ, which isn't calculated. Correlations that make electrons heavier are left out.", "These are the figures of the magnetic order that is given, and can change much with that order.", "Where Ce's 4f states lie at the Fermi level, their correlation can make the real velocity and plasma frequency far lower.", "The remaining notes are on the crystal's structure and ground state.", "r²SCAN leaves the 4f electron of trivalent Ce at the Fermi level, which can make an insulator a metal. A partly filled 4f shell has several states in r²SCAN, and a calculation can end in one that is up to 0.1 eV per atom above the lowest."], "caution": "The crystal's structure or ground state is in some doubt; see the notes after the results.", "values": {"plasma_frequency_eV": 2.58, "rms_fermi_velocity_1e5_m_per_s": 2.26, "resistivity_times_mean_free_path_1e-16_ohm_m2": 20.4, "lowest_plasma_frequency_eV": 2.2, "highest_plasma_frequency_eV": 3.2, "resistivity_times_mean_free_path_along_best_axis_1e-16_ohm_m2": 14.1, "resistivity_times_mean_free_path_along_worst_axis_1e-16_ohm_m2": 26.4, "spin_polarisation_of_current_percent": -18}, "structure": {"cell": {"a": 5.568, "c": 11.42}, "sites": [["Ce", "6c", 0, 0, 0.3737], ["Ir", "9d", 0.5, 0, 0.5], ["Be", "3a", 0, 0, 0]], "relaxed_in": "r²SCAN", "starting_structure": "a calculated one from the Alexandria database"}, "ground_state": {"method": "r²SCAN", "program": "dft", "energy_above_hull_meV_per_atom": 5, "magnetic_order": "ferromagnetic"}, "notes_on_the_results": {"notes": ["The plasma frequency is 2.20 eV in the ab plane and 3.20 along c, with a root mean square of 2.58.", "The resistivity times λ is 26.4 × 10⁻¹⁶ Ω m² in the ab plane and 14.1 along c, with a harmonic mean of 20.4.", "The mean plasma frequency is 1.65 eV for the majority spin and 1.98 eV for the minority spin, which add in squares. In these sums the two spins have 0.68 and 0.16 states per eV and atom, with root-mean-square velocities of 1.61 and 3.97 × 10⁵ m/s. With one relaxation time, the current's spin polarisation is 18%, in favour of the minority spin.", "The remaining notes are on the crystal's structure and ground state.", "DFT often gives a metal weak moments that the real one lacks, so this one's may not be real."]}, "run_times": {"this_property": ["r²SCAN single point with band energies, 3 runs (6 atoms, 10×10×10 k-mesh, spin-polarised): from 13 s (bands at 231 k-points) to 17 s (bands at 88 k-points) on 16 vCPUs (Intel Xeon), summing to 44 s.", "BoltzTraP2, band interpolation and Boltzmann transport, 2 runs (6 atoms): 6 s (12 bands, 88 irreducible k-points) and 7 s (13 bands, 231 irreducible k-points) on 4 vCPUs (Intel Xeon).", "Together these used 13 vCPU-minutes."]}}